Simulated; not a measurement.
{"step": "N(CH3)3* → CH3N(CH2)CH3* + H*", "face": "Mo(110)", "about": "Part of a network of reactions for the thermal atomic layer deposition of Mo on itself. The slab was cut from the crystal at rev-vdW-DF2's lattice (a = 3.149 Å), and is 6.7 Å thick, with its lowest 50% of atoms held. In rev-vdW-DF2's tests of this slab with Cl, CO and an adatom, a finer k-mesh than the energies' moved an energy of adsorption by up to 0.03 eV (1.5%), a wider cell (where the site was the same) by 0.02 eV (0.8%), and more held layers by 0.02 eV (0.9%), where the percentages are of those energies' mean size. ", "method": "Plane-wave PAW DFT in our DFT code. rev-vdW-DF2 made the structures and vibrations, from starts that learned potentials proposed, and r²SCAN+rVV10, optB88-vdW and RPBE are single points on those structures. optB88-vdW is close kin to rev-vdW-DF2, so their agreement shows little, and RPBE has no dispersion, so it binds large fragments too weakly. A star marks what is adsorbed. Each fragment is alone in its cell on a clean face, where a film that grows is crowded and rough. Energies are electronic, with no zero-point energy unless they say so. The slab is Mo64, with its lowest 32 atoms held, in a cell of 1.12 nm² by 25 Å, with a dipole correction. Its k-mesh is 2×2 shifted for structures and 3×3 for energies, which are extrapolated from a Gaussian smearing of 0.2 eV. Each energy had a search for lower electronic states. rev-vdW-DF2's also tested for a magnet, and the other methods have spin only where it found one. Wavenumbers are with the slab held still, so by the reduced mass the stretch of a bond to one of its atoms is too low, by up to about half where that atom is much the lighter. Reactants and products are each at their lowest found, and apart, from runs that aren't among those timed here. Free molecules and solids were relaxed in rev-vdW-DF2 too, in cells and meshes of their own, and each method has one cutoff for them and the slab. Atoms count as bonded within 1.22 times the sum of their covalent radii plus 0.1 Å, and hollows of different stacking aren't told apart.", "search": "The learned potential PET-MAD began 18 scans and 40 guesses with the bonds half made, and refined the lowest, which it also tried at 24 other places. Another learned potential climbed from 32 copies of the lowest tops. DFT tried 4 of the lowest paths, and a lower one may exist. Moves between sites and conformers are taken to be faster than the step. One calculator jumped between all these structures, which is the likely cause of any warning on its trajectory's energy.", "known_errors": ["Against 15 barriers of small molecules on Ru, Rh, Ir and NiAl, derived from measurements (three are those of functionals that match molecular beams, one of them RPBE), the mean absolute error was 0.41 eV (46% of the mean size) in rev-vdW-DF2, 0.50 (55%) in r²SCAN+rVV10, 0.35 (39%) in optB88-vdW and 0.16 (18%) in RPBE. On average rev-vdW-DF2 put the 7 from the gas 0.56 eV (77%) too low, the 5 splittings on the surface 0.29 eV (31%) too low and the 3 recombinations 0.28 eV (22%) too high. In rev-vdW-DF2, 29 differences between them of over 0.2 eV (0.87 on average) were 58% off, and 86% had the right sign. So rev-vdW-DF2 missed our pass mark (0.2 eV and 25%, with differences under 50% off and 85% right in sign). RPBE met it. Trends between faces are barely tested. No measured case had a halogen, a precursor or a large ligand, or was on Mo or a silicide.", "A random 162 steps were searched again on PET-MAD alone, about three times as hard and from another seed. In rev-vdW-DF2 its top was over 0.1 eV lower (about 14% of a typical barrier) in 24, and that much higher in 11. Only 10 of the lower ones were converged saddles that lead to the products, and those were at most 0.5 eV lower.", "As a test of the program alone, VASP made r²SCAN+rVV10 single points on the same structures for 1099 steps of smaller fragments without spin. Its barriers differed from our DFT code's by a mean 0.004 eV (0.6% of their mean size), and by at most 0.03."], "outcome": "The top is a saddle that was converged on DFT's forces, with a negative curvature along its mode. DFT relaxations from its two sides gave the structures before and after it. Those could stop at 0.05 eV/Å, so either may be a shelf and no true minimum.", "top_above_the_reactants_eV": {"rev-vdW-DF2": 0.59, "r²SCAN+rVV10": 0.62, "optB88-vdW": 0.68, "RPBE": 0.75, "range": "0.16 eV, 24% of their mean size (0.09 eV without RPBE)"}, "top_above_the_free_molecule_eV": {"rev-vdW-DF2": -0.59, "r²SCAN+rVV10": -0.73, "optB88-vdW": -0.56, "RPBE": 0.62, "range": "1.35 eV, 216% of their mean size (0.17 eV without RPBE)", "signs": "differ, but only by RPBE's"}, "reaction_energy_eV": {"rev-vdW-DF2": -0.74, "r²SCAN+rVV10": -0.84, "optB88-vdW": -0.63, "RPBE": -0.49, "range": "0.35 eV, 52% of their mean size (0.21 eV without RPBE)", "signs": "agree"}, "rates": {"about": "By transition-state theory, at kT/h over the highest in free energy of the top and the two sides, with no tunnelling, diffusion or count of equivalent paths. Where two fragments meet, a constant is per site, and is to be multiplied by both coverages. The adsorbate's atoms vibrate harmonically on a rigid slab, with imaginary modes and those under 50 cm⁻¹ raised to that, which understates the entropy of what is loosely bound.", "°C": [200, 300, 400], "forward": {"rev-vdW-DF2_zero_point_change_to_the_top_eV": -0.18, "rev-vdW-DF2_prefactor_over_the_top_at_300_°C_per_s": "2.0e+12", "log10_rate_constant_per_s": {"rev-vdW-DF2": [7.9, 8.7, 9.3], "r²SCAN+rVV10": [7.6, 8.4, 9.1], "optB88-vdW": [6.9, 7.9, 8.6], "RPBE": [6.2, 7.3, 8.1], "range": [1.7, 1.4, 1.2], "range_without_RPBE": [1.0, 0.8, 0.7]}}, "backward": {"rev-vdW-DF2_zero_point_change_to_the_top_eV": 0.02, "rev-vdW-DF2_prefactor_over_the_top_at_300_°C_per_s": "1.4e+13", "log10_rate_constant_per_s": {"rev-vdW-DF2": [-1.2, 1.3, 3.1], "r²SCAN+rVV10": [-2.6, 0.2, 2.1], "optB88-vdW": [-0.9, 1.6, 3.3], "RPBE": [-0.3, 2.1, 3.8], "range": [2.3, 1.9, 1.7], "range_without_RPBE": [1.7, 1.4, 1.2]}}, "from_the_gas": {"about": "Of an ideal gas that is trapped at every collision, and then either leaves or takes this step, on 15 sites a nm².", "collisions_per_site_and_s_at_10_Pa": [11000.0, 9500.0, 8800.0], "log10_chance_per_collision": {"rev-vdW-DF2": [0.0, 0.0, 0.0], "r²SCAN+rVV10": [0.0, 0.0, 0.0], "optB88-vdW": [0.0, 0.0, -0.1], "RPBE": [-9.9, -8.8, -8.0], "range": [9.9, 8.8, 8.0], "range_without_RPBE": [0.0, 0.0, 0.1]}}}, "in_rev-vdW-DF2": {"apart": {"N(CH3)3*": "N to 1 Mo", "CH3N(CH2)CH3*": "C to 3 Mo; N to 1 Mo", "H*": "H to 3 Mo"}, "along_the_path": {"before": {"eV_against_the_top_on_the_structures_mesh": -0.56, "parting_C10–H12_Å": 1.11, "bonded": "N to 1 Mo"}, "top": {"eV_against_the_top_on_the_structures_mesh": 0.0, "parting_C10–H12_Å": 1.49, "bonded": "N to 1 Mo; C to 1 Mo; H to 1 Mo"}, "after": {"eV_against_the_top_on_the_structures_mesh": -1.36, "parting_C10–H12_Å": 2.88, "bonded": "N to 1 Mo; C to 3 Mo; H to 1 Mo; H to 3 Mo"}}, "at_the_top": {"bonds_to_the_slab_Å": {"N5–Mo(s)": [2.34], "C10–Mo(s)": [2.39], "H12–Mo(s)": [1.84]}, "own_bonds_Å": {"C1–N5": 1.48, "N5–C6": 1.49, "N5–C10": 1.48}, "bader_charge_e": -0.34, "bader_charges_e": {"C1": 0.29, "N5": -0.98, "C6": 0.28, "C10": 0.06}, "work_function_eV": {"clean": 4.84, "with_it": 3.9}, "d_band_centre_of_the_bonded_atoms_when_clean_eV": -0.21, "largest_move_of_a_slab_atom_Å": 0.15, "wavenumbers_cm-1": "1143i 54 100 113 189 205 282 306 354 417 439 486 622 699 814 957 981 1037 1068 1110 1153 1209 1214 1372 1380 1391 1413 1420 1433 1438 1640 2846 2894 2905 2910 2958 2979 3015 3018", "structure_Å": "C1 0.00 0.00 2.98; H2 0.33 -0.04 4.03; H3 -1.09 -0.14 2.91; H4 0.50 -0.83 2.44; N5 0.37 1.30 2.38; C6 -0.23 2.38 3.22; H7 0.13 2.29 4.26; H8 0.05 3.36 2.81; H9 -1.32 2.28 3.19; C10 1.85 1.43 2.36; H11 2.14 2.49 2.41; H12 2.33 0.33 1.49; H13 2.31 0.91 3.22; Mo(s) -0.23 1.55 0.13; Mo(s) 2.54 1.48 0.07"}}, "notes": ["No barrier was sought between the gas and its adsorbed state."], "run_times": ["a search for a fragment's poses with the learned potential PET-MAD (77 atoms): 346 s on 16 vCPUs (Intel Xeon).", "a search for a step's saddles with the learned potential PET-MAD (77 atoms): 665 s on 16 vCPUs (AMD EPYC).", "rev-vdW-DF2 search for a saddle and its ends in our DFT code, with the learned potential PET-MAD choosing the steps, 2 runs (77 atoms): 367 to 1,206 s each on 16 vCPUs (AMD EPYC, Intel Xeon).", "rev-vdW-DF2 relaxation of a slab in our DFT code (64 atoms): 29 s on 16 vCPUs (AMD EPYC).", "rev-vdW-DF2 single point on a slab in our DFT code, with a search for lower electronic states, 3 runs (64 to 77 atoms): 20 to 1,015 s each on 16 vCPUs (AMD EPYC, Intel Xeon).", "r²SCAN+rVV10 single point on a slab in our DFT code, with a search for lower electronic states, 2 runs (64 to 77 atoms): 159 to 166 s each on 16 vCPUs (AMD EPYC).", "optB88-vdW single point on a slab in our DFT code, with a search for lower electronic states, 2 runs (64 to 77 atoms): 41 to 75 s each on 16 vCPUs (AMD EPYC).", "RPBE single point on a slab in our DFT code, with a search for lower electronic states, 2 runs (64 to 77 atoms): 45 to 81 s each on 16 vCPUs (AMD EPYC).", "searches for saddles and their ends with a learned potential, and not DFT (77 atoms): 9 s on one shared H100.", "rev-vdW-DF2 force constants of an adsorbate by finite differences in our DFT code, 3 runs (77 atoms): 434 to 616 s each on 16 vCPUs (AMD EPYC, Intel Xeon)."]}